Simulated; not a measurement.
{"formula": "Ti3CAs", "space_group": "Cmcm", "property": "phonon-limited electrical resistivity", "method": {"name": "Harmonic phonons and their coupling to the electrons by linear response in r²SCAN, without spin–orbit coupling, and then the Boltzmann equation, whose result our own script scales to the converged plasma energy", "program": "dft", "known_error": "In our tests it gave 0.35 to 1.6 times the measured resistivities of 37 compounds, and typically 0.85 times."}, "notes": ["The mesh of phonons stands for a supercell 13 Å wide. The electrons' smearing of 0.4 eV, with which the phonons were calculated, can hide a weak charge-density wave. For the sums over the Fermi surface, the phonons and their coupling were interpolated onto a much denser mesh.", "The resistivity that is given without an axis is the inverse of the conductivity's mean over directions, the mean free path is a mean too, and the plasma energy a root mean square.", "In our tests on 20 superconductors, λ in r²SCAN was typically 1.5 times the value inferred from experiment."], "caution": "Some of these results are doubtful; see the notes after them.", "structure": {"cell": {"a": 3.271, "b": 10.303, "c": 8.122}, "sites": [["Ti", "4c", 0, 0.0543, 0.25], ["Ti", "8f", 0, 0.3709, 0.0522], ["C", "4a", 0, 0, 0], ["As", "4c", 0, 0.747, 0.25]], "relaxed_in": "r²SCAN", "starting_structure": "a calculated one from the Alexandria database"}, "values": {"resistivity_300K_microohm_cm": 34, "resistivity_by_axis_300K_microohm_cm": {"a": 21, "b": 56, "c": 43}, "resistivity_rise_300K_percent_per_K": 0.43, "resistivity_77K_microohm_cm": 2.6, "resistivity_of_8nm_wire_along_best_of_three_axes_300K_microohm_cm": 32, "current_weighted_mean_free_path_300K_nm": 5.7, "drude_lifetime_300K_fs": 15, "electronic_thermal_conductivity_by_wiedemann_franz_300K_W_per_m_K": 22, "plasma_energy_eV": 3.1, "plasma_energy_by_axis_eV": {"a": 3.9, "b": 2.4, "c": 2.8}, "root_mean_square_fermi_speed_1e6_m_per_s": 0.33, "states_of_both_spins_at_fermi_level_per_eV_per_atom": 0.46, "electron_phonon_coupling_lambda": 0.3, "transport_electron_phonon_coupling": 0.31, "phonon_energy_below_which_half_of_the_transport_coupling_lies_meV": 31, "phonon_energy_below_which_half_of_the_resistivity_at_77K_lies_meV": 23}, "ground_state": {"method": "r²SCAN", "program": "dft", "energy_above_hull_meV_per_atom": 0, "magnetic_order": "none"}, "notes_on_the_results": {"notes": ["In μΩ cm, the resistivity is 1207 times the transport coupling, λ_tr, over the square of the plasma energy in eV, times 0.86 for how fully 300 K excites the phonons, and times 1.00 for the rest: the current favours the states that scatter least, and the bands change within kT of the Fermi level. The rise with temperature and the value at 77 K are by Ziman's formula, which at 77 K lay 10 to 80% above the full Boltzmann equation in our tests.", "The wire is a square one along a, the best of three directions at right angles, whose walls scatter every electron diffusely. Wires in other directions may differ: in our two tests on cubic metals, they gave up to 7% more in NiAl, and about twice as much in ReO₃.", "The mean free path isn't scaled to the converged plasma energy, and its convergence with the mesh for the Fermi surface wasn't checked. With an eighth of the points on the mesh for the Fermi surface, the resistivity comes out within 1%, and the wire's differs by under 1%. The full mesh's density of states is within 3% of the converged one. The phonons' own mesh wasn't refined. At q = (0, 0, 0.5), q = (0, 1, 0.5) and q = (0.5, 0.5, 0) in the reciprocal axes of the cell that is given, where a distortion would double the primitive cell, the phonons are merely interpolated, so an instability there could be missed."]}, "run_times": {"this_property": ["r²SCAN single point, 2 runs (10 atoms): 4 s (80 k-points) and 13 s (600 k-points) on 4 vCPUs.", "r²SCAN relaxation (10 atoms, 288 k-points, 2 steps): 10 s on 4 vCPUs (AMD EPYC).", "r²SCAN DFPT electron–phonon coupling with its ground state, Boltzmann resistivity and Eliashberg equations (10 atoms, 324 k-points, 12-point q-mesh, 6,144-point fine k- and q-mesh): 54 min on 60 vCPUs (Intel Xeon).", "Together these used 55 vCPU-hours."]}}